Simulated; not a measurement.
{"formula": "CaVAsO6", "space_group": "P-31c", "property": "Bader charges", "method": {"name": "r²SCAN, with Bader's analysis of the density", "program": "our DFT code", "known_error": "In our tests on over 100 crystals, our DFT code's and VASP's mean charges of an element differed by 0.01 e in the median, and by about 0.3 e at most, in perchlorates, where our DFT code's match a calculation with all the electrons."}, "notes": ["A Bader charge is not an oxidation state: in a salt it's usually smaller, and in an alloy it also counts how the atoms share the space.", "Our own script averages the atoms' charges, and gives any maximum of the density on a bond between two like atoms of a non-metal or metalloid to those atoms.", "The remaining notes are on the crystal's structure and ground state.", "The gap in r²SCAN is typically 20 to 30% too narrow, by our tests."], "structure": {"cell": {"a": 4.913, "c": 10.053}, "sites": [["Ca", "2b", 0, 0, 0], ["V", "2c", "1/3", "2/3", 0.25], ["As", "2d", "2/3", "1/3", 0.25], ["O", "12i", 0.0067, 0.383, 0.6476]], "relaxed_in": "r²SCAN", "starting_structure": "a calculated one from the Alexandria database"}, "values": {"mean_charges_e": {"Ca": 1.68, "V": 2.38, "As": 2.9, "O": -1.16}, "mean_basin_volumes_Å3": {"Ca": 12.2, "V": 6.2, "As": 5.8, "O": 13.5}}, "ground_state": {"method": "r²SCAN", "program": "our DFT code", "energy_above_hull_meV_per_atom": 62, "magnetic_order": "none"}, "run_times": {"this_property": ["Our DFT code, r²SCAN single point with Bader charges (18 atoms, 256 k-points): 23 s on 4 vCPUs (AMD EPYC)."]}}